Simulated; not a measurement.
{"formula": "BaAuAs2", "space_group": "Cmcm", "property": "band gap", "method": {"name": "HSE06, without phonons or spin–orbit coupling, but for the values that name the coupling", "program": "dft", "known_error": "In our tests HSE06 closed several narrow gaps, of up to 0.3 eV, and an optical one of 0.75 eV. A zero can also be false where the real crystal has a lower symmetry."}, "values": {"band_gap_eV": 0.0, "band_gap_with_spin_orbit_eV": 0.0}, "structure": {"cell": {"a": 4.79, "b": 17.317, "c": 4.766}, "sites": [["Ba", "4c", 0, 0.1052, 0.25], ["Au", "4c", 0, 0.3165, 0.25], ["As", "4c", 0, 0.4691, 0.25], ["As", "4c", 0, 0.75, 0.25]], "relaxed_in": "r²SCAN+rVV10", "starting_structure": "a calculated one from the Alexandria database"}, "ground_state": {"method": "r²SCAN+rVV10", "program": "dft", "energy_above_hull_meV_per_atom": 48, "band_gap_eV": 0.0, "band_gap_with_spin_orbit_eV": 0.0, "magnetic_order": "none"}, "notes_on_the_results": {"notes": ["When HSE06 is made self-consistent with spin–orbit coupling, there is still no gap.", "The remaining notes are on the crystal's structure and ground state.", "The crystal's relaxation began in space group P2_1/m with 8 atoms in the primitive cell, and ended within 0.03 Å of the higher symmetry of space group Cmcm."]}, "run_times": {"this_property": ["HSE06 single point with band energies (8 atoms, 80 k-points, bands at 9 k-points): 27 s on 16 vCPUs (AMD EPYC).", "r²SCAN+SOC single point with band energies (8 atoms, 140 k-points, with a search for the band edges over many further k-points): 32 s on 16 vCPUs (AMD EPYC).", "HSE06+SOC single point with band energies (8 atoms, 80 k-points, bands at 3 k-points): 2.7 min on 32 vCPUs (Intel Xeon).", "r²SCAN single point (8 atoms, 48 k-points): 9 s on 4 vCPUs (AMD EPYC).", "r²SCAN single point (8 atoms, 504 k-points): 19 s on 16 vCPUs (AMD EPYC).", "r²SCAN single point with band energies (8 atoms, 216 k-points, bands at 326 k-points): 17 s on 16 vCPUs (AMD EPYC).", "Together these used 1.9 vCPU-hours."]}}